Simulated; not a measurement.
{"formula": "Mg3Ga4Al4", "space_group": "Immm", "property": "plasma frequency and Fermi velocity", "method": {"name": "r²SCAN", "program": "The DFT code and BoltzTraP2 26.3.1", "known_error": "In our tests on 28 metals, its plasma frequencies missed the measured ones by 13% in the median and were mostly too high, most of all in the magnets Fe and FeSn, at 1.7 and 2.6 times the measured."}, "notes": ["BoltzTraP2 interpolated the bands from 1151 irreducible k-points. The sums over the Fermi surface are at 300 K, without spin–orbit coupling. The plasma frequency is Drude's, unscreened. All electrons are taken to have one mean free path λ, which isn't calculated. Correlations that make electrons heavier are left out."], "structure": {"cell": {"a": 4.014, "b": 7.471, "c": 13.614}, "sites": [["Mg", "2a", 0, 0, 0], ["Mg", "4j", 0.5, 0, 0.3842], ["Ga", "4h", 0, 0.1817, 0.5], ["Ga", "4i", 0, 0, 0.2224], ["Al", "8l", 0, 0.3006, 0.3263]], "relaxed_in": "r²SCAN", "starting_structure": "a calculated one from the Alexandria database"}, "values": {"plasma_frequency_eV": 5.67, "rms_fermi_velocity_1e5_m_per_s": 8.59, "resistivity_times_mean_free_path_1e-16_ohm_m2": 13.9, "lowest_plasma_frequency_eV": 4.95, "highest_plasma_frequency_eV": 6.45, "resistivity_times_mean_free_path_along_best_axis_1e-16_ohm_m2": 11.1, "resistivity_times_mean_free_path_along_worst_axis_1e-16_ohm_m2": 17.4}, "ground_state": {"method": "r²SCAN", "program": "dft", "energy_above_hull_meV_per_atom": 74, "magnetic_order": "none"}, "notes_on_the_results": {"notes": ["The plasma frequency is 6.45 eV along a, 5.49 along b and 4.95 along c, with a root mean square of 5.67. On their own k-mesh, these sums have 0.31 states per eV and atom at the Fermi level.", "The resistivity times λ is 11.1 × 10⁻¹⁶ Ω m² along a, 14.7 along b and 17.4 along c, with a harmonic mean of 13.9."]}, "run_times": {"this_property": ["r²SCAN single point with band energies, 7 runs (11 atoms, 240 k-points): from 6 s (bands at 77 k-points) to 19 s (bands at 1,151 k-points) on 16 vCPUs (AMD EPYC), summing to 86 s.", "BoltzTraP2, band interpolation and Boltzmann transport, 4 runs (11 atoms, 8 bands): from 11 s (77 irreducible k-points) to 16 s (1,151 irreducible k-points) on 4 vCPUs (AMD EPYC), summing to 51 s.", "Together these used 26 vCPU-minutes."]}}